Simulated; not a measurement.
{"formula": "Cr3Ir", "space_group": "Pm-3n", "property": "core-level shift in X-ray photoemission", "of": {"line": "Ir 4f", "reference": "iridium, in space group 225"}, "method": {"name": "r²SCAN without spin–orbit coupling, with a core electron lifted to the Fermi level on one atom in a supercell of 32 atoms, and the valence electrons relaxed (ΔSCF). Our own script subtracts the reference crystal's result", "program": "VASP 6.6.1", "known_error": "Our only tests on magnets were ten lines of Fe, Co, Ni, NiO, Co₃Sn₂S₂, CuBi₂O₄ and VN (to which r²SCAN gives moments), of which divalent Cu's lay 1.5 eV below the measured one, and the others from 0.7 below to 0.4 above, while in ionic oxides without moments most lines were about 1 eV too high."}, "notes": ["A positive shift is a higher binding energy than the reference's. The initial-state part is from the level's depth in the ground state, and the screening part is positive where the hole is screened less well than in the reference. Satellites, vibrations and surfaces are left out.", "The level's depth is from the crystal's own cell, and the screening part from two runs of the supercell with the same settings, with the hole and without. There the hole's atom is a species of its own, and the others may have softer PAW files.", "The reference was calculated at its measured structure.", "The remaining notes are on the crystal's structure and ground state.", "A real form can lie above another if it is made at high pressure or temperature. DFT can also misrank two forms, as r²SCAN puts rutile above anatase, and hcp Co above bcc.", "r²SCAN puts the magnetic metals Cr, Fe and Co too low in energy beside many of their compounds, so one that has been made can seem unstable, most of all where that element is among its competing phases.", "r²SCAN can give a metal moments that are too large, or that the real one lacks, and can choose the wrong order."], "caution": "The crystal's structure or ground state is in some doubt; see the notes after the results.", "values": {"binding_energy_from_the_fermi_level_eV": 60.16, "binding_energy_shift_eV": -0.64, "initial_state_part_eV": -0.79, "screening_part_eV": 0.15, "counted_from": "the Fermi level", "reference_counted_from": "the Fermi level"}, "structure": {"cell": {"a": 4.716}, "sites": [["Cr", "6c", 0.25, 0, 0.5], ["Ir", "2a", 0, 0, 0]], "relaxed_in": "r²SCAN", "starting_structure": "a measured one from the Crystallography Open Database"}, "ground_state": {"method": "r²SCAN", "program": "our DFT code", "energy_above_hull_meV_per_atom": 89, "magnetic_order": "antiferromagnetic"}, "notes_on_the_results": {"notes": ["The spins were started in the crystal's antiferromagnetic order. The reference, iridium, is calculated with no moments allowed, so any shift includes what the moments themselves do.", "The remaining notes are on the crystal's structure and ground state.", "Another structure of this formula, one built by analogy with a form of Mn₃Ir, in space group Cmcm, lies 7 meV per atom below the crystal.", "In its magnetic order, a distortion strains the crystal by up to 1.2%, which is averaged out in the structure that is given."]}, "run_times": {"this_property": ["VASP, r²SCAN ground state with its core levels, 2 runs: 13 s (1 atom, 24×24×24 k-mesh) and 4.3 min (8 atoms, 864 k-points, spin-polarised) on 16 vCPUs (AMD EPYC).", "VASP, r²SCAN ΔSCF core-level binding energy from a ground state and a core-hole run, 2 runs (4×4×4 k-mesh): 4.0 min (27 atoms) and 12 min (32 atoms, spin-polarised) on 16 vCPUs.", "Together these used 5.5 vCPU-hours.", "Its runs, timed or not, include those on its reference."]}}